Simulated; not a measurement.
{"material": "amorphous Al₇₀Hf₁₆Si₁₄ oxide", "family": "amorphous high-κ oxides", "design": {"base": "Al", "second": "Si", "second_percent": 14, "third": "Hf", "third_percent": 16, "fourth": null, "fourth_percent": 0, "nitrogen": 0}, "nominal_atomic_percent": {"Al": 26.42, "Hf": 6.04, "O": 62.26, "Si": 5.28}, "method": "One cell of this glass, which learned potentials quenched from the melt and DFT then relaxed. One cell's values scatter about the glass's. Springs kept the hot anions from pairing. So fast a quench leaves more disorder than a real glass has, and the composition may really crystallise or unmix. VASP then calculated the cells in r²SCAN+rVV10 at one k-point, without spin. A cell counts as relaxed if no force is over 0.15 eV/Å. A learned potential proposes how the ions follow a strain or a field, and directions in which it slides are pinned. That can leave one cell's modulus a fifth too high. The moduli are Voigt's averages, an upper bound. Neighbours are counted within 1.32 times the cation's usual distance to its three nearest anions, and their means are over the cations. The mean bond length averages each kind of bond's median. The formation energy is from the elements' crystals and molecules, whose runs had their own cutoff and k-meshes, with no correction. The electrons' responses are plain r²SCAN's. The spectrum is of independent electrons on a finer mesh, with the empty bands raised by HSE06's shift. Tauc's line is fitted where α is 30,000 to 200,000 per cm, and no gap is given where it ends well below the cells' lowest transitions. The index is at 633 nm, from ε∞ in a finite field, with that spectrum's dispersion.", "check_against_measurements": {"summary": "Against measurements on dense films and bulk glasses of oxides and oxynitrides, this method's mean error, and its root-mean-square error in a change, were: density 1% low and 5% (45 cases); Young's modulus 18% low and 21% (29 cases); index 1% high and 3% (34 cases); dielectric constant κ 3% low and 37% (76 cases); Tauc gap 13% low and 23% (31 cases, and 1 with no value). Over amorphous materials of all sorts, they were 1% high and 2% for 50 bond lengths, and 1% high and 13% for 53 coordination numbers. No formation energy or thermal conductivity was compared.", "properties": {"density": {"bar": "met", "least_change_taken_as_resolved": "12%"}, "Young's modulus": {"bar": "missed, with an error in a change of 21% (23% among films), against a bar of 11% and 64% for predicting no change", "least_change_taken_as_resolved": "26%"}, "refractive index": {"bar": "missed, with an error in a change of 4.1% among films, against a bar of 3.5% and 19% for predicting no change", "least_change_taken_as_resolved": "7%"}, "dielectric constant κ": {"bar": "missed, with an error in a change of 37% (45% among films), against a bar of 15% and 90% for predicting no change", "least_change_taken_as_resolved": "57%"}, "Tauc gap": {"bar": "missed, with an error in a change of 23%, against a bar of 9% and 39% for predicting no change", "least_change_taken_as_resolved": "26%"}, "mean bond length": {"bar": "missed, with an error in a change of 2.7% among films, against a bar of 2% and 22% for predicting no change", "least_change_taken_as_resolved": "4%"}, "mean coordination number": {"bar": "missed, with an error in a change of 13% (15% among films), against a bar of 10% and 69% for predicting no change", "least_change_taken_as_resolved": "17%"}}}, "atoms_in_the_cell": {"Al": 26, "Hf": 6, "O": 61, "Si": 5}, "density_g_per_cm3": 4.396, "youngs_modulus_gpa": 161.401, "mean_coordination": 4.811, "mean_bond_length_angstrom": 1.851, "formation_energy_ev_per_atom": -3.272, "bulk_modulus_gpa": 132.676, "shear_modulus_gpa": 62.209, "failures": [], "structure_from_the_learned_potential": {"cubic_cell_side_angstrom": 10.308, "positions_angstrom": {"Al": [[9.337, 3.167, 7.515], [2.12, 7.964, 9.02], [5.723, 0.277, 0.482], [8.427, 8.633, 0.509], [10.093, 8.986, 3.321], [4.135, 8.064, 6.612], [3.375, 6.904, 4.234], [6.552, 9.243, 5.188], [6.203, 5.688, 4.891], [7.998, 3.746, 4.516], [3.887, 4.925, 6.77], [6.59, 3.363, 6.941], [8.469, 7.152, 5.49], [2.284, 7.646, 1.354], [8.58, 0.874, 9.429], [2.561, 0.177, 0.932], [1.274, 1.249, 3.87], [8.854, 9.019, 7.81], [10.092, 3.409, 2.307], [2.287, 4.08, 4.338], [7.643, 4.563, 9.646], [4.993, 3.253, 0.327], [0.591, 6.47, 3.049], [1.796, 10.156, 6.688], [4.602, 5.812, 9.596], [1.783, 2.727, 7.27]], "Hf": [[3.833, 10.067, 3.646], [5.69, 7.575, 2.272], [8.264, 0.974, 2.398], [4.622, 0.737, 7.898], [8.946, 0.729, 5.856], [2.004, 5.034, 10.061]], "O": [[10.115, 4.711, 7.205], [5.411, 2.149, 6.97], [9.932, 1.802, 1.378], [9.678, 2.229, 9.195], [7.518, 8.231, 8.927], [7.417, 1.083, 0.471], [2.674, 1.187, 7.573], [5.601, 2.673, 1.871], [5.298, 9.582, 9.306], [1.877, 1.388, 10.293], [0.101, 9.803, 6.917], [9.095, 9.522, 2.001], [8.729, 2.769, 3.309], [8.1, 2.773, 6.011], [0.937, 6.617, 8.759], [1.968, 8.986, 0.179], [5.246, 9.572, 6.482], [8.098, 0.574, 7.76], [5.667, 9.082, 3.63], [3.506, 4.991, 8.433], [9.672, 5.161, 2.812], [5.047, 7.276, 8.085], [3.73, 3.706, 3.524], [1.917, 5.799, 4.05], [1.46, 3.373, 8.896], [10.092, 0.316, 4.092], [1.178, 8.164, 2.729], [0.216, 2.152, 6.587], [9.611, 7.505, 4.162], [2.279, 0.553, 5.118], [5.9, 4.526, 9.718], [9.365, 9.585, 9.585], [4.82, 1.411, 4.037], [8.211, 4.392, 0.98], [0.778, 3.776, 0.847], [6.674, 7.39, 5.373], [7.724, 3.459, 8.287], [1.398, 6.134, 1.398], [6.74, 9.089, 1.158], [5.654, 7.06, 0.162], [5.645, 4.784, 6.439], [4.962, 1.695, 9.746], [6.268, 3.771, 4.17], [3.38, 8.547, 4.957], [8.996, 7.074, 1.072], [8.167, 9.114, 6.037], [3.724, 4.468, 0.56], [1.044, 2.997, 3.647], [9.343, 7.282, 7.088], [3.131, 6.903, 10.04], [2.631, 3.787, 6.097], [4.944, 6.233, 3.773], [3.644, 7.794, 2.449], [2.723, 8.825, 7.587], [2.117, 0.424, 2.602], [4.26, 10.305, 1.468], [3.6, 6.452, 6.023], [7.526, 0.467, 4.327], [8.713, 5.782, 9.099], [7.152, 6.221, 2.642], [8.029, 5.367, 5.157]], "Si": [[5.947, 8.079, 9.175], [9.85, 6.059, 8.035], [0.663, 2.406, 10.224], [8.454, 5.765, 1.813], [5.084, 2.883, 3.403]]}}, "structure_relaxed_by_dft": {"cubic_cell_side_angstrom": 10.296, "positions_angstrom": {"Al": [[9.322, 3.163, 7.499], [2.12, 7.957, 9.012], [5.712, 0.267, 0.475], [8.416, 8.624, 0.512], [10.081, 8.981, 3.313], [4.131, 8.05, 6.6], [3.364, 6.895, 4.229], [6.546, 9.24, 5.172], [6.202, 5.682, 4.869], [8.007, 3.752, 4.515], [3.883, 4.914, 6.764], [6.578, 3.359, 6.929], [8.456, 7.155, 5.485], [2.284, 7.637, 1.354], [8.566, 0.874, 9.414], [2.566, 0.185, 0.931], [1.273, 1.248, 3.872], [8.848, 9.009, 7.797], [10.091, 3.4, 2.315], [2.288, 4.08, 4.333], [7.631, 4.554, 9.631], [4.987, 3.244, 0.333], [0.582, 6.469, 3.046], [1.796, 10.135, 6.68], [4.589, 5.794, 9.595], [1.779, 2.721, 7.257]], "Hf": [[3.829, 10.058, 3.647], [5.678, 7.565, 2.274], [8.244, 0.982, 2.388], [4.608, 0.728, 7.89], [8.936, 0.733, 5.846], [1.996, 5.027, 10.051]], "O": [[10.109, 4.703, 7.178], [5.393, 2.151, 6.972], [9.914, 1.802, 1.371], [9.66, 2.227, 9.175], [7.517, 8.21, 8.915], [7.402, 1.078, 0.458], [2.662, 1.182, 7.563], [5.61, 2.663, 1.873], [5.297, 9.565, 9.289], [1.872, 1.387, 10.277], [0.1, 9.79, 6.917], [9.082, 9.519, 1.994], [8.729, 2.762, 3.315], [8.089, 2.767, 6.004], [0.947, 6.608, 8.741], [1.979, 8.981, 0.178], [5.238, 9.565, 6.467], [8.088, 0.574, 7.748], [5.661, 9.079, 3.617], [3.498, 4.981, 8.425], [9.658, 5.149, 2.813], [5.04, 7.263, 8.069], [3.733, 3.715, 3.519], [1.907, 5.795, 4.048], [1.449, 3.374, 8.881], [10.082, 0.317, 4.086], [1.18, 8.162, 2.724], [0.212, 2.143, 6.572], [9.594, 7.497, 4.15], [2.28, 0.546, 5.112], [5.888, 4.514, 9.703], [9.351, 9.573, 9.574], [4.824, 1.417, 4.044], [8.175, 4.383, 0.984], [0.766, 3.776, 0.844], [6.662, 7.386, 5.353], [7.712, 3.457, 8.271], [1.386, 6.13, 1.398], [6.731, 9.079, 1.153], [5.645, 7.046, 0.167], [5.636, 4.778, 6.421], [4.943, 1.685, 9.74], [6.278, 3.777, 4.156], [3.372, 8.534, 4.953], [8.978, 7.065, 1.081], [8.16, 9.102, 6.026], [3.721, 4.461, 0.569], [1.051, 2.993, 3.644], [9.329, 7.275, 7.084], [3.126, 6.891, 10.035], [2.63, 3.776, 6.087], [4.931, 6.222, 3.762], [3.638, 7.795, 2.452], [2.729, 8.816, 7.583], [2.119, 0.44, 2.598], [4.262, 10.288, 1.474], [3.594, 6.438, 6.014], [7.516, 0.467, 4.314], [8.727, 5.757, 9.1], [7.142, 6.215, 2.664], [8.031, 5.368, 5.163]], "Si": [[5.944, 8.058, 9.162], [9.849, 6.049, 8.019], [0.655, 2.405, 10.206], [8.435, 5.751, 1.819], [5.088, 2.887, 3.405]]}}, "run_times": ["melt and quench on the learned potential PET-MAD-S 1.6 (with VASP's single points, to correct its pressure), 6 runs (98 to 101 atoms): 5,520 to 10,373 s each on 4 vCPUs (AMD EPYC).", "r²SCAN+rVV10 relaxation in VASP, 6 runs (98 to 101 atoms): 230 to 352 s each on 16 vCPUs (AMD EPYC, Intel Xeon).", "r²SCAN response to a field in VASP, 4 runs (98 to 101 atoms): 689 to 1,121 s each on 16 vCPUs (AMD EPYC, Intel Xeon).", "r²SCAN+rVV10 force constants in VASP, 4 runs (98 to 101 atoms): 440 to 737 s each on 16 vCPUs (AMD EPYC, Intel Xeon).", "r²SCAN+rVV10 elastic constants in VASP, 6 runs (98 to 101 atoms): 675 to 947 s each on 16 vCPUs (AMD EPYC, Intel Xeon).", "HSE06 levels in VASP, 4 runs (98 to 101 atoms): 120 to 183 s each on 16 vCPUs (AMD EPYC, Intel Xeon).", "r²SCAN optical spectrum in VASP, 4 runs (98 to 101 atoms): 314 to 621 s each on 16 vCPUs (AMD EPYC, Intel Xeon)."]}